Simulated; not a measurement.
{"formula": "WFe4Ir", "space_group": "F-43m", "property": "electric field gradients and quadrupole couplings", "method": {"name": "r²SCAN", "program": "dft", "known_error": "In our tests on 74 crystals, none a known magnet or with a U, 83 quadrupole couplings lay typically 10% from the measured ones, but small ones can be far off, and in four salts with nearly degenerate d orbitals Fe's Mössbauer splittings were mostly 1.6 to 3 times too large."}, "notes": ["The gradients are for atoms at rest. Vzz is the tensor's principal value of largest size.", "Spin–orbit coupling is left out, which can move the gradients at and beside W and Ir. In our tests it moved some heavy elements' by next to nothing, and Bi's in Bi₂Se₃ by over half.", "The gradients are those of the magnetic state, whose order, uneven filling of the orbitals or slight distortion can give a site a gradient or an asymmetry that the structure's symmetry forbids. Where it makes a site's atoms differ, the largest is given.", "The remaining notes are on the crystal's structure and ground state.", "r²SCAN puts the magnetic metals Cr, Fe and Co too low in energy beside many of their compounds, so one that has been made can seem unstable, most of all where that element is among its competing phases.", "The magnetic orders were compared without spin–orbit coupling, which is strong on W, and can change which is lowest.", "r²SCAN can give a metal moments that are too large, or that the real one lacks, and can choose the wrong order."], "values": {"sites": {"W": {"Vzz_1e21_V_per_m2": 0.0}, "Fe": {"Vzz_1e21_V_per_m2": -4.92, "asymmetry": 0.0, "Vzz_axis": "along ⟨111⟩"}, "Ir": {"Vzz_1e21_V_per_m2": 0.0}}}, "structure": {"cell": {"a": 6.686}, "sites": [["W", "4a", 0, 0, 0], ["Fe", "16e", 0.6256, 0.6256, 0.6256], ["Ir", "4c", 0.25, 0.25, 0.25]], "relaxed_in": "r²SCAN", "starting_structure": "a calculated one from the Alexandria database"}, "ground_state": {"method": "r²SCAN", "program": "dft", "energy_above_hull_meV_per_atom": 149, "magnetic_order": "ferrimagnetic"}, "notes_on_the_results": {"notes": ["Among the atoms of Fe, Vzz lies along 4 different directions.", "By Löwdin's projections, Fe's d orbitals hold 6.78 electrons, and dxy + dx²−y² − (dxz + dyz)/2 − dz² is −0.12, with z along the axis of Vzz. These counts move charge from anions to cations, so they compare only between sites with like neighbours, and to about 0.03 electron. A positive imbalance makes Vzz more positive, but uneven p orbitals, which aren't counted, often outweigh it."]}, "run_times": {"this_property": ["r²SCAN single point with electric field gradients, 2 runs (6 atoms, spin-polarised): 72 s (14×14×14 k-mesh) and 2.0 min (17×17×17 k-mesh) on 4 vCPUs (AMD EPYC).", "r²SCAN single point (6 atoms, 11×11×11 k-mesh, spin-polarised): 44 s on 4 vCPUs (AMD EPYC).", "Together these used 16 vCPU-minutes."]}}